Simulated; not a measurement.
{"formula": "CuMn4S8", "space_group": "F-43m", "property": "optical response and colour of a metal", "method": {"name": "r²SCAN", "program": "dft", "known_error": "In our tests on 21 metals, its reflectance near 633 nm missed the measured one by 4 percentage points in the median, but by 19 to 28 in copper, TiN and AuAl₂, and in an earlier test by 38 in VN."}, "notes": ["The spectrum is that of independent particles, without local fields or spin–orbit coupling. The free electrons' damping isn't calculated, but taken as 0.1 eV. The transitions between bands are smeared by 0.1 eV, and their lifetimes, which would smooth peaks and dips, are left out.", "A reflectance is a flat surface's at normal incidence, and the colour is that of its mirror reflection in daylight. They and ε are means over polarisations. The film is free-standing and has that mean ε, and the sunlight is AM1.5G. The sphere is far smaller than the wavelength, and a value for a range is a mean over photon energy. The dip is the lowest clear local minimum from 390 to 750 nm, and its place is only rough.", "These are the figures of the magnetic order that is given, and can change much with that order. The plasma energy and colour can be far off if the moments are false.", "The lowest plasmon is taken as the first energy at which ε₁ rises through zero with an ε₂ under 2, or under 5 if that zero is sharp. The strongest peak of energy loss can lie far higher. Over 8 eV ε₁ often grazes zero, so the plasmon can be many eV wide, and another zero could have counted. Its energy hasn't been tested against measurement.", "The remaining notes are on the crystal's structure and ground state.", "Without a U, r²SCAN can turn an insulating sulfide or selenide with moments into a metal, as r²SCAN did GaV₄S₈ in our tests, though most such metals had no gap in HSE06 either.", "r²SCAN can give a metal moments that are too large, or that the real one lacks, and can choose the wrong order."], "structure": {"cell": {"a": 9.762}, "sites": [["Cu", "4a", 0, 0, 0], ["Mn", "16e", 0.3784, 0.3784, 0.3784], ["S", "16e", 0.1329, 0.1329, 0.1329], ["S", "16e", 0.619, 0.619, 0.619]], "relaxed_in": "r²SCAN", "starting_structure": "a calculated one from the Alexandria database"}, "values": {"unscreened_plasma_energy_of_free_electrons_eV": 2.18, "lowest_plasmon_eV": 20.83, "interband_onset_eV": null, "reflectance_percent": {"450 nm": 39, "550 nm": 41, "633 nm": 39, "650 nm": 38}, "permittivity_at_633_nm": {"ε1": 6.4, "ε2": 11}, "dip_in_reflectance": {"wavelength_nm": 510, "reflectance_percent": 37}, "interband_ε2": {"0.5 eV": 6.8, "0.75 eV": 9.8, "1 eV": 13, "1.25 eV": 14, "1.5 eV": 16, "2 eV": 12, "3 eV": 10, "5 eV": 6.3}, "colour_CIELAB": {"L*": 69, "a*": 1, "b*": 1, "C*": 1}, "sunlight_absorbed_by_an_opaque_piece_percent": 59, "daylight_through_a_10_nm_film_percent": 36, "absorption_of_a_small_sphere_in_water_um2_per_um3": {"400 to 700 nm": 16, "700 to 1350 nm": 5.8}, "mean_interband_ε2_from_800_to_2500_nm": 12}, "ground_state": {"method": "r²SCAN", "program": "dft", "energy_above_hull_meV_per_atom": 6, "magnetic_order": "ferromagnetic"}, "notes_on_the_results": {"notes": ["The mean ε₁ first rises through zero at 0.52 eV, but with an ε₂ of 10 that is too damped to count as a plasmon. The lowest zero that is sharp, or has little loss, is the plasmon at 20.83 eV.", "Up to 8 eV, the mean ε₂ of the transitions between bands has a local peak of 16 at 1.5 eV. It is already over 1 at 0.3 eV, the lowest energy that is looked at, so no onset is given. A clear window, in which it stays under 1 just above the plasmon, is looked for only where the plasmon lies under 5 eV.", "The absorption of a small sphere of it in water has no strong, clear peak between 0.5 and 5 eV, but rises to 64 μm² per μm³ by 5 eV. The sphere's plasmon needs ε₁ near −3.5 and a small ε₂."]}, "run_times": {"this_property": ["r²SCAN single point with independent-particle optics (13 atoms, 8×8×8 k-mesh, 162 bands, k·p interpolation between the k-points, spin-polarised): 52 s on 16 vCPUs (AMD EPYC)."]}}